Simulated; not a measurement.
{"film": "amorphous InGaZnO₄", "defect": "an oxygen vacancy", "method": "Plane-wave PAW DFT in VASP 6.6.1, with the potentials In_d, Ga_d_GW, Zn, O and H, at 450 eV, in a periodic amorphous cell of about 72 metal atoms, made self-consistent at the one k-point (¼, ¼, ¼). Each run begins with a rough one in PBEsol, which in a charged cell gives a BRMIX warning, as it starts from neutral atoms. Every run is a single point at a structure that r²SCAN relaxed in our DFT code, in a cell that a learned potential had quenched. A defect's structure is a minimum from a search about one site. It needn't be the lowest there, nor its charge the stable one. The cell has one defect for about 100 O, and a uniform background cancels any charge. Its O are matched to the perfect film's by the least movement, which also names any vacant site, and a distance from the defect is from the nearest of that site and its H. r²SCAN and LAK are meta-GGAs, and HSE06 is a screened hybrid. A hyperfine coupling, as ESR or ENDOR sees it, is between the cell's one unpaired electron and a nucleus, with the atoms at rest, scalar relativity and no spin–orbit coupling. It has an isotropic (Fermi contact) part and a dipolar one, and its principal values include both. The core's polarisation is included for O, and left out for the metals. The nuclear g-factors are 5.586 for ¹H, −0.758 for ¹⁷O, 1.231 for ¹¹⁵In, 1.344 for ⁶⁹Ga and 0.350 for ⁶⁷Zn, from PySCF's table. An atom's spin is that within its own sphere, so the atoms' spins add up to less than one, and H's small sphere holds only about 37% of a neutral H atom's. The spread is the share of the atoms over which the spin lies, by the participation ratio of their spins' sizes. The pattern's standard deviation is that in field of all the ESR lines together, resolved splittings included, from the couplings of all the cell's In, Ga and H, taken as those isotopes, over all directions, at a g of 2 and in a much greater field. It isn't one line's width, and where one nucleus gives most of it, ESR may see separate lines. In, Ga and Zn count as bonded to O within 2.65, 2.35 and 2.5 Å, and to H within 2.45, 2.2 and 2.25, and H to O within 1.3.", "film's_making": "The film is modelled by 8 cubic, periodic and stoichiometric cells of 168 atoms, with no surface and no hydrogen of their own. A learned potential cooled each from a melt, at 10 K/ps from 1,900 to 700 K, at no pressure. r²SCAN relaxed the cells to zero pressure, though a cube keeps a shear stress of about 1 GPa, and aged them: it put a vacancy (neutral, and +2) or a proton at each O, or a hydride beside each metal atom, relaxed, undid that and relaxed again, and kept any form that was over 0.04 eV lower with no O–O or metal–metal bond. A wider search can still find lower ones. A sputtered or ALD film isn't made so, and its structure may differ.", "known_errors": "Such a form is almost never the stable one, and many sites have none. Of about 2,100, 99% lay over the mean of the two neighbouring charges in HSE06, and a neutral H atom by 1.7 to 3.2 eV. In eight small radicals in r²SCAN, each element's largest principal values were on average within 3% of those of PySCF with all electrons. In another, whose spin lies in a p orbital of O, r²SCAN's isotropic part there was 50% too large, and HSE06's 4%. At a Zn with spin in its d shell, the core's term that is left out can exceed the isotropic coupling. In six defects' cells in r²SCAN, four k-points moved the largest isotropic coupling by at most 3%, though in three the gap closed, so a larger cell, which wasn't tried, might not hold the electron so. LAK's and HSE06's values are at r²SCAN's structure, and would differ at their own. No second code has repeated a film.", "lab_check": "Against the largest principal values at ten nuclei, of interstitial Zn in ZnSe, H in CaF₂, muonium in MgO and the radicals ZnH, GaO and InO, HSE06's median miss was 5%, with eight within 30%, which passes our bars of 15% and three quarters. r²SCAN's was 5%, and LAK's 6%. But the only Ga and In among them, in GaO and InO, were 46 and 68% too small in HSE06, 30 and 44% in r²SCAN, and 10 and 12% in LAK. We found no measured coupling of a vacancy, or in a film.", "series": "Hyperfine couplings: oxygen vacancies in amorphous InGaZnO₄", "cell": {"name": "cell 4, site 102", "atoms_with_no_defect": "In24 Ga24 Zn24 O96", "side_Å": 12.96, "film's_density_g/cm³": 5.84}, "charge": "+1", "metals_about_the_vacant_site_in_the_perfect_film": "Ga2Zn2", "atoms_within_4_Å_of_the_defect_or_described_below,_by_their_numbers_in_this_cell,_xyz_in_Å": "the vacant site: 0.00 0.00 0.00; Ga 24: 0.77 -1.44 -0.09; Zn 52: 0.38 1.02 -1.58; Ga 30: 1.04 0.42 2.12; Zn 49: -2.04 0.70 1.04; O 123: 2.04 -0.73 1.08; O 99: -0.33 -2.08 1.24; O 124: -0.57 1.34 1.98; O 81: 1.66 2.44 -1.24; O 103: 0.52 -0.15 -3.21; O 76: 1.76 -2.44 -1.28; O 126: -3.12 1.07 -0.38; O 72: -1.02 2.06 -2.45; O 89: -1.17 -2.68 -1.92; Zn 69: 0.40 -2.08 -2.79; O 115: -3.20 -0.83 1.44; O 134: 2.22 1.78 2.28; Zn 68: -2.22 -2.50 1.52; O 85: 0.85 -0.51 3.73; Zn 59: 0.49 -3.57 2.18; Zn 55: 2.99 -2.00 2.26", "electrons": "one more than O²⁻, OH⁻, H⁻ and H₂ need", "spin's_spread": {"r²SCAN": 0.051, "LAK": 0.052, "HSE06": 0.044}, "atom_with_the_most_spin_in_its_sphere": {"r²SCAN": "Ga 24", "LAK": "Ga 24", "HSE06": "Ga 24"}, "nuclei,_which_are_any_H_and_the_atoms_with_the_most_spin_or_contact_density": [{"nucleus": "⁶⁹Ga of atom 24", "neighbours": "O at 1.84, 1.84 and 1.86 Å; nearest metal Zn at 2.80 Å", "from_the_defect_Å": 1.63, "in_the_perfect_film": "O at 1.83, 1.84, 1.84 and 1.88 Å; nearest metal Ga at 2.77 Å", "moved_from_there_Å": 0.3, "spin_in_s,_p_and_d": {"r²SCAN": "0.058 0.088 0.012", "LAK": "0.058 0.086 0.011", "HSE06": "0.063 0.094 0.014"}, "isotropic_coupling_MHz": {"r²SCAN": 1094, "LAK": 1103, "HSE06": 1161}, "principal_values_MHz": {"r²SCAN": [1032, 1036, 1214], "LAK": [1037, 1041, 1230], "HSE06": [1096, 1099, 1288]}}, {"nucleus": "⁶⁷Zn of atom 52", "neighbours": "O at 1.94, 1.95 and 2.01 Å; nearest metal Ga at 2.90 Å", "from_the_defect_Å": 1.91, "in_the_perfect_film": "O at 1.94, 1.95, 1.96 and 2.06 Å; nearest metal Ga at 3.07 Å", "moved_from_there_Å": 0.13, "spin_in_s,_p_and_d": {"r²SCAN": "0.046 0.048 0.009", "LAK": "0.046 0.049 0.008", "HSE06": "0.047 0.048 0.008"}, "isotropic_coupling_MHz": {"r²SCAN": 204, "LAK": 196, "HSE06": 204}, "principal_values_MHz": {"r²SCAN": [193, 197, 222], "LAK": [184, 188, 215], "HSE06": [193, 196, 222]}}, {"nucleus": "¹⁷O of atom 123", "neighbours_(and_how_many_O_each_metal_has)": "Ga at 1.85 Å (4 O), Ga at 1.86 Å (3 O), Zn at 1.98 Å (4 O)", "from_the_defect_Å": 2.42, "in_the_perfect_film": "Ga at 1.84 Å (4 O), Zn at 1.89 Å (4 O), Ga at 1.93 Å (5 O)", "moved_from_there_Å": 0.22, "spin_in_s,_p_and_d": {"r²SCAN": "0.005 0.052 0.000", "LAK": "0.005 0.055 0.000", "HSE06": "0.005 0.050 0.000"}, "isotropic_coupling_MHz": {"r²SCAN": -41.1, "LAK": -43.8, "HSE06": -41.9}, "principal_values_MHz": {"r²SCAN": [-30.1, -30.7, -62.5], "LAK": [-33.2, -33.6, -64.8], "HSE06": [-31.0, -31.6, -63.1]}}, {"nucleus": "¹⁷O of atom 103", "neighbours_(and_how_many_O_each_metal_has)": "Ga at 1.86 Å (4 O), Zn at 1.98 Å (4 O), Zn at 2.01 Å (3 O)", "from_the_defect_Å": 3.25, "in_the_perfect_film": "Ga at 1.86 Å (4 O), Zn at 1.97 Å (4 O), Zn at 2.06 Å (4 O)", "moved_from_there_Å": 0.06, "spin_in_s,_p_and_d": {"r²SCAN": "0.005 0.048 0.000", "LAK": "0.005 0.049 0.000", "HSE06": "0.005 0.045 0.000"}, "isotropic_coupling_MHz": {"r²SCAN": -42.7, "LAK": -44.8, "HSE06": -42.7}, "principal_values_MHz": {"r²SCAN": [-33.3, -33.4, -61.4], "LAK": [-35.7, -35.9, -62.8], "HSE06": [-33.6, -33.7, -60.7]}}, {"nucleus": "⁶⁷Zn of atom 55", "neighbours": "O at 1.95, 1.95, 1.98 and 2.00 Å; nearest metal Zn at 2.93 Å", "from_the_defect_Å": 4.25, "in_the_perfect_film": "O at 1.89, 1.95, 1.96 and 1.99 Å; nearest metal Zn at 2.90 Å", "moved_from_there_Å": 0.14, "spin_in_s,_p_and_d": {"r²SCAN": "0.002 0.004 0.003", "LAK": "0.002 0.004 0.003", "HSE06": "0.002 0.004 0.002"}, "isotropic_coupling_MHz": {"r²SCAN": 10.3, "LAK": 10.3, "HSE06": 10.1}, "principal_values_MHz": {"r²SCAN": [8.9, 9.6, 12.4], "LAK": [8.9, 9.5, 12.4], "HSE06": [9.0, 9.4, 11.8]}}, {"nucleus": "⁶⁷Zn of atom 59", "neighbours": "O at 1.94, 1.95, 1.95 and 2.22 Å; nearest metal In at 2.92 Å", "from_the_defect_Å": 4.21, "in_the_perfect_film": "O at 1.87, 1.90 and 1.91 Å; nearest metal Zn at 2.94 Å", "moved_from_there_Å": 0.45, "spin_in_s,_p_and_d": {"r²SCAN": "0.003 0.003 0.001", "LAK": "0.002 0.003 0.001", "HSE06": "0.002 0.003 0.001"}, "isotropic_coupling_MHz": {"r²SCAN": 11.3, "LAK": 10.6, "HSE06": 10.3}, "principal_values_MHz": {"r²SCAN": [10.6, 10.7, 12.7], "LAK": [9.8, 10.0, 12.0], "HSE06": [9.6, 9.7, 11.5]}}], "ESR_pattern's_standard_deviation_mT": {"whole": {"r²SCAN": 44.0, "LAK": 44.3, "HSE06": 46.6}, "without_the_nucleus_that_adds_most": {"r²SCAN": 3.9, "LAK": 3.3, "HSE06": 3.4}}, "run_times": ["r²SCAN single point with spin, and hyperfine couplings, in VASP (167 atoms): 3,498 s on 16 vCPUs (AMD EPYC).", "LAK single point with spin, and hyperfine couplings, in VASP (167 atoms): 2,083 s on 16 vCPUs (AMD EPYC).", "HSE06 single point with spin, and hyperfine couplings, in VASP (167 atoms): 4,799 s on 32 vCPUs (AMD EPYC)."]}